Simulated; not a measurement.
{"formula": "MnNi3", "space_group": "Pm-3m", "property": "dilute substitutional solute", "of": {"solute": "Si"}, "method": {"name": "r²SCAN supercell, relaxed in a fixed cell and corrected for its strain", "program": "dft", "known_error": "In pure non-magnetic metals, plain r²SCAN missed 22 measured heats of solution by 0.13 eV on average and up to 0.5, 32 changes of volume by 0.6 Å³ and up to 3.8, with transition metals' the worst, and 18 bindings with a vacancy by 0.07 eV and up to 0.2, and all three heats at saturation were 0.3 to 0.7 eV too high; no compound was checked; no magnet was checked in this functional."}, "notes": ["One atom of Si took the place of one of Mn or Ni in a ferromagnetic supercell of 64 atoms that repeats every 10.0 Å, and the atoms were relaxed in the fixed cell. Each of two unlike sites was calculated.", "The remaining notes are on the crystal's structure and ground state.", "r²SCAN can give a metal moments that are too large, or that the real one lacks, and can choose the wrong order."], "structure": {"cell": {"a": 3.549}, "sites": [["Mn", "1a", 0, 0, 0], ["Ni", "3c", 0, 0.5, 0.5]], "relaxed_in": "r²SCAN", "starting_structure": "a measured one from the Crystallography Open Database"}, "values": {"replaces": "Mn", "heat_of_solution_from_its_element_eV": -1.64, "chemical_potential_of_the_replaced_atom_for_that_heat_from_its_element_eV": -0.81, "heat_of_solution_at_saturation_eV": 0.11, "change_of_volume_Å3_per_solute_atom": -3.4}, "ground_state": {"method": "r²SCAN", "program": "dft", "energy_above_hull_meV_per_atom": 0, "magnetic_order": "ferromagnetic"}, "notes_on_the_results": {"notes": ["Its heat of solution on Mn is −1.64 eV, counted from Si (space group Fd-3m), so dissolving it gives off heat. That is for the growth of the host that favours the solute most, with a chemical potential, counted from the element at 0 K, of −0.81 eV for Mn, in equilibrium with elemental Ni. The heat would be −1.22 eV on Ni, in the growth that favours each. So those differences needn't be site preferences. The Si prefers the site of Mn to that of Ni by 0.53 eV where the host is grown poorest in Mn, and the site of Mn to that of Ni by 0.08 eV where it is poorest in Ni. At saturation the heat on Mn is 0.11 eV, with chemical potentials, counted from the elements at 0 K, of −1.41 eV for Si and −0.47 eV for Mn, in equilibrium with solid Ni₃Si from the Materials Project. The higher the heat at saturation, the less dissolves.", "With the Si on Mn, relaxing moves the nearest atoms: 12 Ni by 0.03 Å inwards. The Si stays on the site, and as nearest neighbours has 12 Ni at 2.48 Å. By the cell's stress and the host's bulk modulus, each atom of Si would shrink the crystal by 3.4 Å³, or 31% of a mean atom's volume. The Si has next to no moment. It changes the crystal's net moment by −4.76 μB.", "On Ni the Si would change the volume by +0.0 Å³, has a moment of 0.11 μB against the host's, and has 8 Ni at 2.49 Å and 4 Mn at 2.55 Å.", "No site between the atoms was calculated. Each cell was relaxed again after the Si had been pushed 0.3 Å off its place, so that no symmetry could hold it. That gained no more than 0.02 eV. A lower form may still have been missed. Zero-point motion and the entropy of vibrations are left out."]}, "run_times": {"this_property": ["Choice of a supercell: 3 s on 16 vCPUs (AMD EPYC).", "r²SCAN single point (4 atoms, 3,456 k-points, spin-polarised): 11 s on 4 vCPUs (AMD EPYC).", "r²SCAN single point, 2 runs (4 atoms, 3,456 k-points, spin-polarised): 12 to 13 s each on 4 vCPUs (AMD EPYC).", "r²SCAN single point, 2 runs (64 atoms, 6×6×6 k-mesh, spin-polarised): 1.9 to 3.3 min each on 16 vCPUs (AMD EPYC).", "r²SCAN relaxation in a fixed cell, 6 runs (64 atoms, 3×3×3 k-mesh, spin-polarised): from 35 s to 4.8 min (both of those: 5 steps) on 16 vCPUs (AMD EPYC), summing to 12 min.", "Together these used 4.6 vCPU-hours.", "Its runs, timed or not, include those on the perfect crystal, but not any shared ones behind its elements' energies and its competing phases."]}}